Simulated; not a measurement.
{"formula": "Li4SrP2", "space_group": "R-3m", "property": "relaxed structure and formation energy", "method": {"name": "r²SCAN", "program": "dft", "known_error": "On compounds other than oxides and halides in our tests, it missed measured formation enthalpies by 0.06 eV per atom and volumes by 1.6% on average. Its competing phases and elements may have used one too. Put on one zero, their energies agreed within 0.13 meV per atom in nine of ten, but about one magnetic run in fifty ended in another state."}, "notes": ["A learned potential took the relaxation's first steps, and DFT finished it. No distortion of lower symmetry was looked for, except any that an order of spins or orbitals brings, so the crystal may be unstable against one.", "The hull is built from a list of measured and predicted phases of these elements, in the same method. Most of those were relaxed by a learned potential and then loosely by DFT, which in a few left the potential's cell as it was.", "A label such as Li1 counts that element's sites, in the structure's order.", "The formation energy is relative to bcc Li, fcc Sr (ferromagnetic in r²SCAN, unlike the real metal; the moments lower that metal by about 8 meV per Sr atom) and black P (measured enthalpies usually start from red P or else from white P, which lies higher).", "Our list of phases has no other structure of this formula, so none was compared.", "The gap in r²SCAN is typically 20 to 30% too narrow, by our tests."], "structure": {"cell": {"a": 4.284, "c": 23.526}, "sites": [["Li", "6c", 0, 0, 0.1377], ["Li", "6c", 0, 0, 0.4298], ["Sr", "3a", 0, 0, 0], ["P", "6c", 0, 0, 0.2458]], "relaxed_in": "r²SCAN", "before_relaxation": {"source": "a calculated one from the Materials Project", "space_group": "R-3m", "cell": {"a": 4.274, "c": 23.534}, "sites": [["Li", "6c", 0, 0, 0.138], ["Li", "6c", 0, 0, 0.4298], ["Sr", "3a", 0, 0, 0], ["P", "6c", 0, 0, 0.2455]]}}, "values": {"formation_energy_eV_per_atom": -0.964, "energy_above_hull_meV_per_atom": 0, "cohesive_energy_eV_per_atom": 3.09, "band_gap_eV": 1.38, "gap_is_direct": false, "least_direct_gap_eV": 2.22, "density_g_per_cm3": 2.36, "volume_Å3_per_atom": 17.8, "magnetic_order": "none", "dimensions_of_bonding": 3, "is_polar": false, "nearest_neighbours_Å": {"Li–P": 2.48, "Sr–P": 3.22}, "neighbours": {"Li1": "4 P (1 at 2.54 and 3 at 2.74 Å) and 3 Li at 2.66 Å [LiP₄ tetrahedron, angles 103 to 115°]", "Li2": "3 P at 2.48 Å [LiP₃ trigonal plane]", "Sr": "6 P at 3.22 Å [SrP₆ octahedron, angles 83 to 97°]", "P": "7 Li (3 at 2.48, 1 at 2.54 and 3 at 2.74 Å) and 3 Sr at 3.22 Å"}, "shortest_distances_of_other_pairs_Å": {"Li–Sr": 3.24}, "lowest_mixture_of_other_formulas": [{"formula": "Li3P", "space_group": "P6_3/mmc", "share_of_atoms": 0.571, "formation_energy_eV_per_atom": -0.799, "structure_is_from": "the Materials Project"}, {"formula": "LiSrP", "space_group": "P6_3/mmc", "share_of_atoms": 0.429, "formation_energy_eV_per_atom": -1.156, "structure_is_from": "the Materials Project"}], "energy_above_that_mixture_meV_per_atom": -13}, "notes_on_the_results": {"notes": ["Through its 4 P, Li1 shares a face with 1 Sr, edges with 6 Li, and corners with 12 Li (Li–P–Li 85 to 150°) and 9 Sr. Through its 3 P, Li2 shares edges with 3 Li and 3 Sr, and corners with 12 Li (Li–P–Li 85 to 150°) and 3 Sr. Through its 6 P, Sr shares faces with 2 Li, edges with 6 Li and 6 Sr, and corners with 24 Li.", "The relaxed crystal is itself among the listed phases, one from the Materials Project, and the Materials Project or the COD lists a sample in its space group.", "No moments survive from a start with parallel spins.", "The band gap is indirect, from Γ to the zone-boundary point k = (0, 0.5, 1). The least direct gap lies at Γ. Here k is in the reciprocal axes of the conventional cell."]}, "run_times": {"relaxation_and_ground_state": ["r²SCAN single point, 2 runs (7 atoms): 5 s (392 k-points) and 6 s (81 k-points, spin-polarised) on 4 vCPUs (AMD EPYC).", "r²SCAN relaxation (7 atoms, 81 k-points, 5 steps): 6 s on 4 vCPUs (AMD EPYC).", "r²SCAN single point with band energies, 2 runs (7 atoms, 81 k-points): 4 s (bands at 8 k-points) and 5 s (bands at 68 k-points) on 4 vCPUs (AMD EPYC).", "Together these used 1.7 vCPU-minutes."]}}